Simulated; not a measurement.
{"formula": "CuScTe2", "space_group": "P-42_1m", "property": "Bader charges", "method": {"name": "r²SCAN+rVV10, with Bader's analysis of the density", "program": "our DFT code", "known_error": "In our tests on over 100 crystals, our DFT code's and VASP's mean charges of an element differed by 0.01 e in the median, and by about 0.3 e at most, in perchlorates, where our DFT code's match a calculation with all the electrons."}, "notes": ["A Bader charge is not an oxidation state: in a salt it's usually smaller, and in an alloy it also counts how the atoms share the space.", "Our own script averages the atoms' charges, and gives any maximum of the density on a bond between two like atoms of a non-metal or metalloid to those atoms.", "The values leave out spin–orbit coupling.", "The remaining notes are on the crystal's structure and ground state.", "r²SCAN+rVV10 puts Cu's and Ag's filled d levels too high, so such a compound's gap is typically 0.6 to 1.1 eV too narrow, and can close.", "With spin–orbit coupling a gap in r²SCAN+rVV10 is usually too narrow, so it needn't be nearer the real one than the gap without."], "caution": "The crystal's structure or ground state is in some doubt; see the notes after the results.", "values": {"mean_charges_e": {"Cu": 0.22, "Sc": 1.67, "Te": -0.95}, "mean_basin_volumes_Å3": {"Cu": 16.5, "Sc": 11.6, "Te": 35.4}}, "structure": {"cell": {"a": 6.595, "c": 4.549}, "sites": [["Cu", "2a", 0, 0, 0], ["Sc", "2c", 0, 0.5, 0.2041], ["Te", "4e", 0.2003, 0.7003, 0.7227]], "relaxed_in": "r²SCAN+rVV10", "starting_structure": "a calculated one from the Alexandria database"}, "ground_state": {"method": "r²SCAN+rVV10", "program": "our DFT code", "energy_above_hull_meV_per_atom": 57, "magnetic_order": "none"}, "notes_on_the_results": {"notes": ["The remaining notes are on the crystal's structure and ground state.", "Another structure of this formula, one built by analogy with a form of AgScS₂, in space group R3m, lies 49 meV per atom below the crystal."]}, "run_times": {"this_property": ["Our DFT code, r²SCAN+rVV10 single point with Bader charges (8 atoms, 180 k-points): 26 s on 4 vCPUs (Intel Xeon)."]}}